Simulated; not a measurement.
{"formula": "Cr5NiIr6", "space_group": "Immm", "property": "plasma frequency and Fermi velocity", "method": {"name": "r²SCAN", "program": "The DFT code and BoltzTraP2 26.3.1", "known_error": "In our tests on 28 metals, its plasma frequencies missed the measured ones by 13% in the median and were mostly too high, most of all in the magnets Fe and FeSn, at 1.7 and 2.6 times the measured."}, "notes": ["BoltzTraP2 interpolated the bands from 1998 irreducible k-points. The sums over the Fermi surface are at 300 K, without spin–orbit coupling. The plasma frequency is Drude's, unscreened. All electrons are taken to have one mean free path λ, which isn't calculated. Correlations that make electrons heavier are left out.", "These are the figures of the magnetic order that is given, and can change much with that order.", "The remaining notes are on the crystal's structure and ground state.", "r²SCAN puts the magnetic metals Cr, Fe and Co too low in energy beside many of their compounds, so one that has been made can seem unstable, most of all where that element is among its competing phases.", "r²SCAN can give a metal moments that are too large, or that the real one lacks, and can choose the wrong order.", "r²SCAN's large moments on Cr made several metals' volumes over 5% too large in our tests."], "values": {"plasma_frequency_eV": 3.18, "rms_fermi_velocity_1e5_m_per_s": 2.53, "resistivity_times_mean_free_path_1e-16_ohm_m2": 13.8, "lowest_plasma_frequency_eV": 2.64, "highest_plasma_frequency_eV": 3.81, "resistivity_times_mean_free_path_along_best_axis_1e-16_ohm_m2": 9.93, "resistivity_times_mean_free_path_along_worst_axis_1e-16_ohm_m2": 20.8}, "structure": {"cell": {"a": 3.82, "b": 7.346, "c": 11.445}, "sites": [["Cr", "2a", 0, 0, 0], ["Cr", "4i", 0, 0, 0.3317], ["Cr", "4j", 0.5, 0, 0.1626], ["Ni", "2d", 0.5, 0, 0.5], ["Ir", "4h", 0, 0.2419, 0.5], ["Ir", "8l", 0, 0.2554, 0.165]], "relaxed_in": "r²SCAN", "starting_structure": "a calculated one from the Alexandria database"}, "ground_state": {"method": "r²SCAN", "program": "dft", "energy_above_hull_meV_per_atom": 14, "magnetic_order": "antiferromagnetic"}, "notes_on_the_results": {"notes": ["The plasma frequency is 3.81 eV along a, 2.98 along b and 2.64 along c, with a root mean square of 3.18. On their own k-mesh, these sums have 0.81 states per eV and atom at the Fermi level.", "The resistivity times λ is 9.93 × 10⁻¹⁶ Ω m² along a, 14.5 along b and 20.8 along c, with a harmonic mean of 13.8."]}, "run_times": {"this_property": ["r²SCAN single point with band energies, 24 runs (24 atoms, 270 k-points, spin-polarised): from 45 s (bands at 50 k-points) to 3.0 min (bands at 250 k-points) on 16 vCPUs, summing to 39 min.", "BoltzTraP2, band interpolation and Boltzmann transport, 5 runs (24 atoms): from 8 s (42 bands, 50 irreducible k-points) to 44 s (44 bands, 1,998 irreducible k-points) on 4 vCPUs (AMD EPYC), summing to 86 s.", "Together these used 11 vCPU-hours."]}}